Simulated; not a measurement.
{"formula": "HfIr2Pt", "space_group": "P4/mmm", "property": "optical response and colour of a metal", "method": {"name": "r²SCAN", "program": "dft", "known_error": "In our tests on 21 metals, its reflectance near 633 nm missed the measured one by 4 percentage points in the median, but by 19 to 28 in copper, TiN and AuAl₂, and in an earlier test by 38 in VN."}, "notes": ["The spectrum is that of independent particles, without local fields or spin–orbit coupling. The free electrons' damping isn't calculated, but taken as 0.1 eV. The transitions between bands are smeared by 0.1 eV, and their lifetimes, which would smooth peaks and dips, are left out.", "A reflectance is a flat surface's at normal incidence, and the colour is that of its mirror reflection in daylight. They and ε are means over polarisations. The film is free-standing and has that mean ε, and the sunlight is AM1.5G. The sphere is far smaller than the wavelength, and a value for a range is a mean over photon energy. The dip is the lowest clear local minimum from 390 to 750 nm, and its place is only rough.", "The lowest plasmon is taken as the first energy at which ε₁ rises through zero with an ε₂ under 2, or under 5 if that zero is sharp. The strongest peak of energy loss can lie far higher. Over 8 eV ε₁ often grazes zero, so the plasmon can be many eV wide, and another zero could have counted. Its energy hasn't been tested against measurement."], "values": {"unscreened_plasma_energy_of_free_electrons_eV": 5.47, "least_unscreened_plasma_energy_over_polarisations_eV": 5.1, "polarisation_of_plasmon_and_onset": "none, as they are those of the mean ε", "lowest_plasmon_eV": 14.0, "interband_onset_eV": null, "reflectance_percent": {"450 nm": 51, "550 nm": 44, "633 nm": 50, "650 nm": 52}, "permittivity_at_633_nm": {"ε1": 5.0, "ε2": 20}, "dip_in_reflectance": {"wavelength_nm": 530, "reflectance_percent": 43}, "interband_ε2": {"0.5 eV": 13, "0.75 eV": 16, "1 eV": 33, "1.25 eV": 30, "1.5 eV": 24, "2 eV": 19, "3 eV": 32, "5 eV": 14}, "colour_CIELAB": {"L*": 73, "a*": 7, "b*": -5, "C*": 9}, "sunlight_absorbed_by_an_opaque_piece_percent": 45, "daylight_through_a_10_nm_film_percent": 26, "width_of_hyperbolic_range_eV": 0.0, "absorption_of_a_small_sphere_in_water_um2_per_um3": {"400 to 700 nm": 8.2, "700 to 1350 nm": 4.6}, "mean_interband_ε2_from_800_to_2500_nm": 25}, "structure": {"cell": {"a": 3.984, "c": 3.906}, "sites": [["Hf", "1a", 0, 0, 0], ["Ir", "2e", 0, 0.5, 0.5], ["Pt", "1c", 0.5, 0.5, 0]], "relaxed_in": "r²SCAN", "starting_structure": "a calculated one from the Alexandria database"}, "ground_state": {"method": "r²SCAN", "program": "dft", "energy_above_hull_meV_per_atom": 9, "magnetic_order": "none"}, "notes_on_the_results": {"notes": ["The free electrons' plasma energy is 5.47 eV (5.6 across c and 5.1 along c). The mean ε₁ first rises through zero at 0.79 eV, but with an ε₂ of 26 that is too damped to count as a plasmon. The lowest zero that is sharp, or has little loss, is the plasmon at 14.00 eV.", "Up to 8 eV, the mean ε₂ of the transitions between bands has local peaks of 33 at 1.1 eV, 32 at 3.0 eV and 31 at 3.9 eV. It is already over 1 at 0.3 eV, the lowest energy that is looked at, so no onset is given. A clear window, in which it stays under 1 just above the plasmon, is looked for only where the plasmon lies under 5 eV.", "At 633 nm, depending on the polarisation, it reflects 48% across c and 55% along c, a contrast of 7 points.", "Between 0.5 and 5 eV, a small sphere of it in water absorbs with its most prominent peak at 2.23 eV, where its cross-section for each volume is 10 μm² per μm³ and ε is 5.8 + 17i for the polarisation that absorbs most. By 5 eV that cross-section has risen further, to 37. The sphere's plasmon needs ε₁ near −3.5 and a small ε₂.", "From 1.08 eV to 1.55 eV, ε₁ is negative for one polarisation and positive for another, and that is the widest of several such stretches. But to count as hyperbolic it has to be larger in size than ε₂ in both, and no such range is 0.05 eV wide. Within that stretch it comes nearest at 1.32 eV, where ε is −5.7 + 31i across c and 17 + 26i along c."]}, "run_times": {"this_property": ["r²SCAN single point with independent-particle optics (4 atoms, 972 k-points, 80 bands, k·p interpolation between the k-points): 53 s on 4 vCPUs (AMD EPYC)."]}}